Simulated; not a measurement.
{"property": "hyperfine couplings of a paramagnetic defect, as ESR and ENDOR would see them", "host": "wurtzite GaN", "formula": "GaN", "defect": "Fe on a site of Ga next to P on a site of N", "symbol": "Fe_Ga–P_N", "charge": 0, "spin_S": "5/2", "method": "Every coupling is calculated by DFT, and not measured, in the plane-wave PAW program VASP 6.6.1 (a patched build), with the tensors as in Szász, Hornos, Marsman and Gali (Phys. Rev. B 88, 075202). Each is under its method's name: the screened hybrid HSE06; DD-PBE0, an unscreened hybrid with a share of 1/ε∞ = 0.184 of exact exchange (with ε∞ from r²SCAN in our DFT code); the meta-GGA r²SCAN; or the GGA PBEsol. With less exact exchange a trapped carrier tends to spread further. The cell has 156 sites, on r²SCAN's lattice from our DFT code, with the Γ point alone, a cutoff of 405 eV and the PAW files Fe_pv, Ga_d_GW, N and P_GW. The starting structure and the spin came from an earlier search over sites, shapes and spins, in r²SCAN and HSE06 in our DFT code. HSE06 relaxed it at that spin, aiming at forces under 0.05 eV/Å. Each method was then made self-consistent at that one structure and spin, from HSE06's orbitals. To show the one k-point's error, which is probably smaller in the hybrids, PBEsol was also run on a 2×2×2 Monkhorst–Pack mesh. The contact term includes VASP's perturbative term for the core's polarisation at Fe and N, which VASP finds with a GGA's potential in every method. It leaves out the frozen core's polarisation at Ga and P. No zero-field splitting is given, since this method can't give one for spins on heavier atoms or on separate anions. The calculation is scalar-relativistic, with no spin–orbit coupling, and so has no g shift and no orbital term. It has no vibrations either. Nuclear spins, moments and abundances are from EasySpin's table, after Stone (IAEA INDC(NDS)-0658 and 0650).", "lab_check": "For transition-metal guests' own nuclei, the method missed its check against 28 measured couplings: HSE06's median error in a coupling's size was 39%, with 8 within 30%. DD-PBE0's was 39%, r²SCAN's 51% and PBEsol's 48%. Even the 16 d³ and d⁵ ions of V to Fe, which have little orbital moment, were all too small in size in HSE06, by 30 to 57%. The 5 d⁷ and d⁸ ions of Co, Ni and Cu, whose orbital term is left out, were all too large, by 15 to 216%. For nuclei other than transition-metal guests' own, the method passed its check against 73 measured couplings of 45 centres: HSE06's median error in a coupling's size was 7%, with 65 within 30%. DD-PBE0's was 7%, r²SCAN's 10% and PBEsol's 19%. HSE06's median error in 16 measured quadrupole couplings' sizes was 8%, and 58 of 71 centres had the point group of their source's model. Signs weren't checked, and many of the measured values were read from abstracts or from others' tables. Another 8 measured centres have no finished calculation.", "known_error": "In tests in HSE06 on a few centres, the largest coupling of the atom with the most spin changed by up to 7% in a cell twice as large (5 centres, in SiC, AlN, Si₃N₄ and HfO₂), by up to 3% with a higher cutoff and finer grids (9 centres), and by under 1% when relaxed further (10). In the first two of those tests, weaker couplings changed by up to 11% and 6%. All of those were at the Γ point. For five more centres in smaller cells of InGaZnO₄, In₂O₃ and ZnO, three of them at a mean-value point, the higher cutoff and finer grids changed none by over 4%. In narrower gaps the spin reaches further, and the errors are larger: for Se⁺ in Si, in PBEsol, 512 sites on a mesh changed the nearest Si's coupling by about 20%, and a weaker one by over a factor of two. Each PAW file was tested on a few small radicals or free ions, against all-electron X2C in PySCF in the same functional, with the coupling's operator by our own code. Each isotope below has VASP's error in a for the worst test with s-like spin, and for the worst with pure p or d spin, whose a comes from polarisation alone, where there was such a test. Those errors are percentages of the all-electron HSE06 value, and a positive one lies on the side away from zero. With p or d spin, much of r²SCAN's and PBEsol's difference from HSE06 in a is this error in the core's treatment, so b and the atoms' spins compare the functionals more fairly. The field gradients weren't tested in that way. Quadrupole couplings of B, Zn, Ga, Ge and In may be somewhat off. Searching 61 defects again, with three times the random moves, found a lower state at 7 of their 183 stable charges (4%).", "definitions": "Couplings are for H = S·A·I, with the state's whole spin S, and include the sign of the isotope's magnetic moment. The isotropic part a is the contact term. The axial part b is half of the dipolar principal value of largest size, so an axial tensor has a + 2b along its axis and a − b across it. At g = 2, 28.0 MHz splits a line by 1 mT. Vzz is the electric field gradient's principal value of largest size, and η is |Vxx − Vyy|/|Vzz|. In the methods other than HSE06, b and Vzz are from the principal values whose axes lie nearest to HSE06's. An atom's spin is the net spin, in electrons, of all the space that is nearer to it than to any other atom, so a vacancy's is shared among its neighbours. The parts by angular momentum are those within its PAW sphere, which misses much of a diffuse orbital and can take in some of a neighbour's. Places are in Å from the defect's middle. They and the axes are in the Cartesian frame of the primitive cell below. A small v is a vacancy.", "notes": ["Spin lies in the d shell of Fe. Except in high-spin d⁵ and octahedral d³, the missing orbital term can change its couplings by up to a factor of three, or even their sign."], "structure_in_HSE06": {"in_words": "One P lies on a 4-fold site of N, with 3 Ga at 2.22 Å and 1 Fe at 2.25 Å. One Fe lies 0.39 Å from a 4-fold site of Ga, with 3 N at 1.95 Å and 1 P at 2.25 Å. Those two atoms are 2.25 Å apart.", "atoms_as_element_x_y_z_spin": ["P 0.00 0.00 1.12 0.18", "Fe 0.00 0.00 -1.12 4.01", "N -1.66 -0.96 -1.45 0.16", "N 0.00 1.92 -1.44 0.16", "N 1.67 -0.96 -1.45 0.16", "Ga -1.79 -1.03 1.93 0.02", "Ga 0.00 2.06 1.93 0.02", "Ga 1.79 -1.03 1.93 0.02"]}, "spin_on_all_atoms_by_element": {"HSE06": {"Fe": 4.01, "Ga": 0.15, "N": 0.65, "P": 0.18}, "DD-PBE0": {"Fe": 3.94, "Ga": 0.17, "N": 0.7, "P": 0.19}, "r²SCAN": {"Fe": 3.86, "Ga": 0.17, "N": 0.77, "P": 0.2}, "PBEsol": {"Fe": 3.67, "Ga": 0.24, "N": 0.87, "P": 0.22}, "PBEsol on the mesh": {"Fe": 3.67, "Ga": 0.25, "N": 0.87, "P": 0.21}}, "isotopes": {"³¹P": {"I": "1/2", "γ/2π_MHz/T": 17.251, "natural_abundance_percent": 100.0, "tests_on_radicals": {"with s-like spin": {"all_electron_a_in_HSE06_MHz": 1159, "VASP's_error_percent": {"HSE06": 2, "r²SCAN": -4, "PBEsol": 3}}, "with pure p spin": {"all_electron_a_in_HSE06_MHz": 131, "VASP's_error_percent": {"HSE06": 14, "r²SCAN": -21, "PBEsol": 31}}, "VASP's_error_in_b_in_HSE06_percent": -1}}, "⁵⁷Fe": {"I": "1/2", "γ/2π_MHz/T": 1.379, "natural_abundance_percent": 2.119, "tests_on_radicals": {"with pure d spin": {"all_electron_a_in_HSE06_MHz": -40.0, "VASP's_error_percent": {"HSE06": -3, "r²SCAN": 23, "PBEsol": 2}}}}, "⁶⁹Ga": {"I": "3/2", "γ/2π_MHz/T": 10.248, "Q_barn": 0.171, "natural_abundance_percent": 60.108, "tests_on_radicals": {"with s-like spin": {"all_electron_a_in_HSE06_MHz": 1783, "VASP's_error_percent": {"HSE06": -1, "r²SCAN": -3, "PBEsol": 0}}, "with pure p spin": {"all_electron_a_in_HSE06_MHz": -310, "VASP's_error_percent": {"HSE06": 22, "r²SCAN": 31, "PBEsol": 5}}, "VASP's_error_in_b_in_HSE06_percent": -2}}, "¹⁴N": {"I": "1", "γ/2π_MHz/T": 3.078, "Q_barn": 0.02044, "natural_abundance_percent": 99.632, "tests_on_radicals": {"with s-like spin": {"all_electron_a_in_HSE06_MHz": 127, "VASP's_error_percent": {"HSE06": 2, "r²SCAN": 13, "PBEsol": 5}}, "with pure p spin": {"all_electron_a_in_HSE06_MHz": 26.2, "VASP's_error_percent": {"HSE06": 6, "r²SCAN": 67, "PBEsol": 22}}, "VASP's_error_in_b_in_HSE06_percent": 3}}}, "about_the_shells": "No symmetry was imposed on the runs. The approximate point group has those of the crystal's operations that keep the nearby atoms within 0.07 Å (0.2 Å in a flexible network, if its bonds match), and the main spins and their couplings within 15%, in HSE06 or on a mesh if one was run. Spins and tensors are averaged over it, since the supercell and its k-point often have less symmetry than the defect. Where they split like nuclei by more than that, the group found is too low. A shell is the nuclei of one element that lie about as far from the defect's middle and whose principal values match within about 5% of the largest, by symmetry or by chance. Its values are their mean, and its place, neighbours and axis are those of one of them. Only the defect's own atoms, those with the most spin and the most strongly coupled are given, and none that lies nearly as close to the defect's image in the next cell. The values are for one frozen structure, whose spin can be gathered on fewer atoms than ESR finds. A real centre that hops or tunnels between like distortions shows their average, and one on another of the host's sites may differ.", "approximate_point_group": "C3v", "shells": [{"nucleus": "³¹P", "count": 1, "role": "the defect's own", "place_Å": "0.00 0.00 1.12", "from_the_nearest_atom_with_the_most_spin_Å": 2.25, "neighbours": "3 Ga at 2.22 Å and 1 Fe at 2.25 Å", "spin_on_each_atom": {"HSE06": 0.183, "DD-PBE0": 0.191, "r²SCAN": 0.201, "PBEsol": 0.217, "PBEsol on the mesh": 0.215}, "spin_in_its_sphere_in_HSE06": {"s": 0.016, "p": 0.094, "d": 0.006}, "isotropic_a_MHz": {"HSE06": 64.8, "DD-PBE0": 63.5, "r²SCAN": 67.7, "PBEsol": 62.2, "PBEsol on the mesh": 61.2}, "axial_b_MHz": {"HSE06": 11.5, "DD-PBE0": 11.3, "r²SCAN": 10.7, "PBEsol": 9.31, "PBEsol on the mesh": 9.33}, "principal_values_in_HSE06_MHz": [87.7, 53.3, 53.3], "axis_of_b_in_HSE06": "0.00 0.00 1.00"}, {"nucleus": "⁵⁷Fe", "count": 1, "role": "the defect's own and the one with the most spin in HSE06", "place_Å": "0.00 0.00 -1.12", "neighbours": "3 N at 1.95 Å and 1 P at 2.25 Å", "spin_on_each_atom": {"HSE06": 4.014, "DD-PBE0": 3.941, "r²SCAN": 3.86, "PBEsol": 3.668, "PBEsol on the mesh": 3.669}, "spin_in_its_sphere_in_HSE06": {"s": 0.019, "p": 0.093, "d": 3.805}, "isotropic_a_MHz": {"HSE06": -13.4, "DD-PBE0": -12.5, "r²SCAN": -8.53, "PBEsol": -8.83, "PBEsol on the mesh": -8.88}, "core's_part_of_a_in_HSE06_MHz": -26.2, "axial_b_MHz": {"HSE06": -0.49, "DD-PBE0": -0.47, "r²SCAN": -0.43, "PBEsol": -0.46, "PBEsol on the mesh": -0.47}, "principal_values_in_HSE06_MHz": [-14.4, -12.9, -12.9], "axis_of_b_in_HSE06": "0.00 0.00 1.00"}, {"nucleus": "⁶⁹Ga", "count": 6, "place_Å": "3.19 -0.01 -0.73", "from_the_nearest_atom_with_the_most_spin_Å": 3.22, "neighbours": "4 N at 1.94 to 1.96 Å", "spin_on_each_atom": {"HSE06": 0.009, "DD-PBE0": 0.009, "r²SCAN": 0.01, "PBEsol": 0.013, "PBEsol on the mesh": 0.014}, "spin_in_its_sphere_in_HSE06": {"s": 0.002, "p": 0.004, "d": 0.004}, "isotropic_a_MHz": {"HSE06": 7.41, "DD-PBE0": 8.2, "r²SCAN": 8.83, "PBEsol": 11.7, "PBEsol on the mesh": 12.6}, "axial_b_MHz": {"HSE06": 0.97, "DD-PBE0": 1.02, "r²SCAN": 1.02, "PBEsol": 1.16, "PBEsol on the mesh": 1.14}, "principal_values_in_HSE06_MHz": [9.34, 6.77, 6.11], "axis_of_b_in_HSE06": "0.86 0.39 0.34", "quadrupole_coupling_eQVzz/h_MHz": {"HSE06": 4.61, "DD-PBE0": 4.59, "r²SCAN": 4.58, "PBEsol": 4.55, "PBEsol on the mesh": 4.59}, "η_in_HSE06": 0.3}, {"nucleus": "⁶⁹Ga", "count": 3, "place_Å": "1.63 -0.94 -3.38", "from_the_nearest_atom_with_the_most_spin_Å": 2.94, "neighbours": "4 N at 1.93 to 1.96 Å", "spin_on_each_atom": {"HSE06": 0.007, "DD-PBE0": 0.008, "r²SCAN": 0.008, "PBEsol": 0.012, "PBEsol on the mesh": 0.012}, "spin_in_its_sphere_in_HSE06": {"s": 0.002, "p": 0.002, "d": 0.004}, "isotropic_a_MHz": {"HSE06": 6.57, "DD-PBE0": 7.12, "r²SCAN": 7.07, "PBEsol": 9.32, "PBEsol on the mesh": 9.78}, "axial_b_MHz": {"HSE06": 0.88, "DD-PBE0": 0.92, "r²SCAN": 0.9, "PBEsol": 1.06, "PBEsol on the mesh": 1.07}, "principal_values_in_HSE06_MHz": [8.33, 6.16, 5.22], "axis_of_b_in_HSE06": "-0.13 0.08 0.99", "quadrupole_coupling_eQVzz/h_MHz": {"HSE06": -6.73, "DD-PBE0": -6.67, "r²SCAN": -6.53, "PBEsol": -6.35, "PBEsol on the mesh": -6.41}, "η_in_HSE06": 0.21}, {"nucleus": "⁶⁹Ga", "count": 3, "place_Å": "1.79 -1.03 1.93", "from_the_nearest_atom_with_the_most_spin_Å": 3.69, "neighbours": "3 N at 1.93 to 1.94 Å and 1 P at 2.22 Å", "spin_on_each_atom": {"HSE06": 0.02, "DD-PBE0": 0.022, "r²SCAN": 0.022, "PBEsol": 0.03, "PBEsol on the mesh": 0.029}, "spin_in_its_sphere_in_HSE06": {"s": 0.001, "p": 0.008, "d": 0.004}, "isotropic_a_MHz": {"HSE06": 4.76, "DD-PBE0": 5.26, "r²SCAN": 5.04, "PBEsol": 8.15, "PBEsol on the mesh": 8.47}, "axial_b_MHz": {"HSE06": 1.32, "DD-PBE0": 1.45, "r²SCAN": 1.52, "PBEsol": 2.0, "PBEsol on the mesh": 1.99}, "principal_values_in_HSE06_MHz": [7.41, 3.76, 3.12], "axis_of_b_in_HSE06": "0.83 -0.48 0.30", "quadrupole_coupling_eQVzz/h_MHz": {"HSE06": 2.48, "DD-PBE0": 2.58, "r²SCAN": 2.03, "PBEsol": 3.25, "PBEsol on the mesh": 3.26}, "η_in_HSE06": 0.78}, {"nucleus": "¹⁴N", "count": 3, "place_Å": "1.67 -0.96 -1.45", "from_the_nearest_atom_with_the_most_spin_Å": 1.95, "neighbours": "3 Ga at 1.94 Å and 1 Fe at 1.95 Å", "spin_on_each_atom": {"HSE06": 0.164, "DD-PBE0": 0.173, "r²SCAN": 0.184, "PBEsol": 0.197, "PBEsol on the mesh": 0.194}, "spin_in_its_sphere_in_HSE06": {"s": 0.008, "p": 0.1}, "isotropic_a_MHz": {"HSE06": 4.33, "DD-PBE0": 4.16, "r²SCAN": 5.49, "PBEsol": 3.4, "PBEsol on the mesh": 3.54}, "core's_part_of_a_in_HSE06_MHz": -1.54, "axial_b_MHz": {"HSE06": 0.88, "DD-PBE0": 0.9, "r²SCAN": 0.94, "PBEsol": 0.88, "PBEsol on the mesh": 0.87}, "principal_values_in_HSE06_MHz": [6.1, 3.51, 3.39], "axis_of_b_in_HSE06": "0.81 -0.47 -0.35", "quadrupole_coupling_eQVzz/h_MHz": {"HSE06": -1.18, "DD-PBE0": -1.16, "r²SCAN": -1.15, "PBEsol": -1.09, "PBEsol on the mesh": -1.09}, "η_in_HSE06": 0.27}, {"nucleus": "⁶⁹Ga", "count": 1, "place_Å": "0.00 0.00 -5.92", "from_the_nearest_atom_with_the_most_spin_Å": 4.8, "neighbours": "4 N at 1.94 to 1.96 Å", "spin_on_each_atom": {"HSE06": 0.003, "DD-PBE0": 0.003, "r²SCAN": 0.004, "PBEsol": 0.005, "PBEsol on the mesh": 0.004}, "spin_in_its_sphere_in_HSE06": {"s": 0.001, "p": 0.002}, "isotropic_a_MHz": {"HSE06": 2.43, "DD-PBE0": 2.94, "r²SCAN": 4.45, "PBEsol": 6.54, "PBEsol on the mesh": 5.13}, "axial_b_MHz": {"HSE06": 0.44, "DD-PBE0": 0.46, "r²SCAN": 0.49, "PBEsol": 0.54, "PBEsol on the mesh": 0.55}, "principal_values_in_HSE06_MHz": [3.31, 1.98, 1.98], "axis_of_b_in_HSE06": "0.00 0.00 1.00", "quadrupole_coupling_eQVzz/h_MHz": {"HSE06": 5.05, "DD-PBE0": 4.81, "r²SCAN": 4.62, "PBEsol": 3.92, "PBEsol on the mesh": 4.08}, "η_in_HSE06": 0.0}, {"nucleus": "⁶⁹Ga", "count": 1, "place_Å": "0.00 0.00 4.41", "from_the_nearest_atom_with_the_most_spin_Å": 5.54, "neighbours": "4 N at 1.96 to 1.97 Å", "spin_on_each_atom": {"HSE06": 0.003, "DD-PBE0": 0.004, "r²SCAN": 0.003, "PBEsol": 0.005, "PBEsol on the mesh": 0.005}, "spin_in_its_sphere_in_HSE06": {"s": -0.001, "p": -0.001}, "isotropic_a_MHz": {"HSE06": -2.55, "DD-PBE0": -2.63, "r²SCAN": -2.89, "PBEsol": -2.83, "PBEsol on the mesh": -2.69}, "axial_b_MHz": {"HSE06": 0.14, "DD-PBE0": 0.14, "r²SCAN": 0.14, "PBEsol": 0.17, "PBEsol on the mesh": 0.17}, "principal_values_in_HSE06_MHz": [-2.69, -2.69, -2.27], "axis_of_b_in_HSE06": "0.00 0.00 1.00", "quadrupole_coupling_eQVzz/h_MHz": {"HSE06": 5.34, "DD-PBE0": 5.2, "r²SCAN": 5.18, "PBEsol": 4.62, "PBEsol on the mesh": 4.76}, "η_in_HSE06": 0.0}], "agreement_between_methods": {"about": "Each is against HSE06. The overlap is 1 − Σ|s − s′|/Σ(|s| + |s′|) over all atoms, and is 1 where their spins are the same. The counts and the mean are over the shells above that have a principal value of 5 MHz or more in HSE06, and the mean is of the changes' sizes, in the principal value whose axis lies nearest to that of HSE06's largest.", "DD-PBE0": {"overlap_of_the_atoms'_spins": 0.99, "shells_with_the_same_sign_of_a": "6 of 6", "same_strongest_shell": true, "mean_change_in_the_largest_principal_value_percent": 6}, "r²SCAN": {"overlap_of_the_atoms'_spins": 0.97, "shells_with_the_same_sign_of_a": "6 of 6", "same_strongest_shell": true, "mean_change_in_the_largest_principal_value_percent": 15}, "PBEsol": {"overlap_of_the_atoms'_spins": 0.93, "shells_with_the_same_sign_of_a": "6 of 6", "same_strongest_shell": true, "mean_change_in_the_largest_principal_value_percent": 34}}, "host_crystal": {"space_group": "P6_3mc", "primitive_cell_Å": ["3.1839 0.0000 0.0000", "-1.5920 2.7574 0.0000", "0.0000 0.0000 5.1846"], "supercell_matrix": [[3, -1, 1], [-2, -3, 2], [1, -2, -2]], "nearest_image_Å": 12.6}, "run_times": ["a rough start in PBEsol or PBEsol+U, an HSE06 relaxation, and the couplings in HSE06 and then in the three other methods, and in PBEsol on a mesh, in VASP (156 atoms): 8,172 s on 32 vCPUs (Intel Xeon)."]}